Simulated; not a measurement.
{"formula": "C11H12Au2Cl8N2", "space_group": "Ima2", "property": "Bader charges", "method": {"name": "r²SCAN+rVV10, with Bader's analysis of the density", "program": "our DFT code", "known_error": "In our tests on over 100 crystals, our DFT code's and VASP's mean charges of an element differed by 0.01 e in the median, and by about 0.3 e at most, in perchlorates, where our DFT code's match a calculation with all the electrons."}, "notes": ["Sites are numbered by element in the order of the structure's list, and are given only where an element's atoms differ by 0.05 e or more.", "A Bader charge is not an oxidation state: in a salt it's usually smaller, and in an alloy it also counts how the atoms share the space.", "Our own script averages the atoms' charges, and gives any maximum of the density on a bond between two like atoms of a non-metal or metalloid to those atoms.", "The values leave out spin–orbit coupling."], "caution": "The crystal's structure or ground state is in some doubt; see the notes after the results.", "values": {"mean_charges_e": {"N": -1.34, "H": 0.14, "Au": 0.84, "C": 0.24, "Cl": -0.42}, "charges_of_unlike_sites_e": {"C1": 0.64, "C2": 0.01, "C3": 0.44, "C4": 0.06, "C5": 0.45, "C6": 0.05}, "mean_basin_volumes_Å3": {"N": 11.1, "H": 5.4, "Au": 20.5, "C": 10.4, "Cl": 30.3}}, "structure": {"cell": {"a": 15.705, "b": 17.128, "c": 7.366}, "sites": [["N", "8c", 0.0067, 0.0705, 0.004], ["H", "8c", 0.0203, 0.238, 0.2436], ["H", "8c", 0.0564, 0.5043, 0.7011], ["H", "8c", 0.1216, 0.5644, 0.4375], ["H", "8c", 0.1177, 0.6894, 0.2625], ["H", "8c", 0.1344, 0.0825, 0.0691], ["H", "8c", 0.1484, 0.2076, 0.8967], ["Au", "4b", 0.25, 0.1066, 0.474], ["Au", "4b", 0.25, 0.6315, 0.8707], ["C", "4a", 0, 0, 0.1158], ["C", "8c", 0.0163, 0.2074, 0.8166], ["C", "8c", 0.064, 0.5983, 0.4212], ["C", "8c", 0.0606, 0.6673, 0.3263], ["C", "8c", 0.0818, 0.1086, -0.0035], ["C", "8c", 0.0879, 0.1776, 0.9023], ["Cl", "4b", 0.25, 0.0244, 0.7209], ["Cl", "4b", 0.25, 0.1922, 0.2309], ["Cl", "4b", 0.25, 0.5309, 0.6606], ["Cl", "4b", 0.25, 0.7349, 0.0688], ["Cl", "8c", 0.1038, 0.6308, 0.8759], ["Cl", "8c", 0.1034, 0.1052, 0.4703]], "relaxed_in": "r²SCAN+rVV10", "starting_structure": "a measured one from the Crystallography Open Database"}, "ground_state": {"method": "r²SCAN+rVV10", "program": "our DFT code", "energy_above_hull_meV_per_atom": 187, "magnetic_order": "none"}, "notes_on_the_results": {"notes": ["The basins leave out 2% of the cell, where the density is under 0.001 electrons per bohr³.", "The remaining notes are on the crystal's structure and ground state.", "In our tests on crystals of molecules, so narrow a gap in r²SCAN+rVV10 was typically 25 to 40% narrower than HSE06's."]}, "run_times": {"this_property": ["Our DFT code, r²SCAN+rVV10 single point with Bader charges (70 atoms, 45 k-points): 91 s on 16 vCPUs (Intel Xeon)."]}}